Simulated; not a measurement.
{"formula": "Cu3Ag", "space_group": "C2/m", "property": "optical response and colour of a metal", "method": {"name": "r²SCAN", "program": "dft", "known_error": "In our tests on 21 metals, its reflectance near 633 nm missed the measured one by 4 percentage points in the median, but by 19 to 28 in copper, TiN and AuAl₂, and in an earlier test by 38 in VN."}, "notes": ["The spectrum is that of independent particles, without local fields or spin–orbit coupling. The free electrons' damping isn't calculated, but taken as 0.1 eV. The transitions between bands are smeared by 0.1 eV, and their lifetimes, which would smooth peaks and dips, are left out.", "A reflectance is a flat surface's at normal incidence, and the colour is that of its mirror reflection in daylight. They and ε are means over polarisations. The film is free-standing and has that mean ε, and the sunlight is AM1.5G. The sphere is far smaller than the wavelength, and a value for a range is a mean over photon energy.", "r²SCAN puts the filled d bands of Cu and Ag too high, so any transitions from them begin too low, in a true metal by some tenths of an eV.", "The lowest plasmon is taken as the first energy at which ε₁ rises through zero with an ε₂ under 2, or under 5 if that zero is sharp."], "caution": "The crystal's structure or ground state is in some doubt; see the notes after the results.", "structure": {"cell": {"a": 8.293, "b": 3.735, "c": 7.467, "beta": 116.4}, "sites": [["Cu", "2a", 0, 0, 0], ["Cu", "2c", 0, 0, 0.5], ["Cu", "4i", 0.2457, 0, 0.3848], ["Cu", "4i", 0.4964, 0, 0.7309], ["Ag", "4i", 0.2534, 0, 0.8661]], "relaxed_in": "r²SCAN", "starting_structure": "a calculated one from the Open Quantum Materials Database"}, "values": {"unscreened_plasma_energy_of_free_electrons_eV": 8.62, "least_unscreened_plasma_energy_over_polarisations_eV": 8.34, "polarisation_of_plasmon_and_onset": "none, as they are those of the mean ε", "lowest_plasmon_eV": null, "interband_onset_eV": null, "reflectance_percent": {"450 nm": 56, "550 nm": 67, "633 nm": 76, "650 nm": 79}, "permittivity_at_633_nm": {"ε1": -11, "ε2": 6.1}, "interband_ε2": {"0.5 eV": 24, "0.75 eV": 5.5, "1 eV": 2.2, "1.25 eV": 1.0, "1.5 eV": 0.6, "2 eV": 5.6, "3 eV": 6.0, "5 eV": 5.2}, "plasmonic_quality_−ε1/ε2_at_633_nm": 1.7, "colour_CIELAB": {"L*": 86, "a*": 2, "b*": 10, "C*": 10}, "sunlight_absorbed_by_an_opaque_piece_percent": 18, "daylight_through_a_10_nm_film_percent": 44, "width_of_hyperbolic_range_eV": 0.0, "absorption_of_a_small_sphere_in_water_um2_per_um3": {"400 to 700 nm": 31, "700 to 1350 nm": 0.79}, "mean_interband_ε2_from_800_to_2500_nm": 4.3}, "ground_state": {"method": "r²SCAN", "program": "dft", "energy_above_hull_meV_per_atom": 92, "magnetic_order": "none"}, "notes_on_the_results": {"notes": ["The free electrons' plasma energy is 8.62 eV (8.9 perpendicular to the bc plane, 8.7 along b and 8.3 along c). The mean ε₁ first rises through zero at 8.85 eV, but with an ε₂ of 2.0 that is too damped to count as a plasmon. With such a loss a zero counts only if its width is under a fifth of its energy, and this one's width is 7.43 eV. The mean ε has no plasmon up to 23 eV.", "Up to 8 eV, the mean ε₂ of the transitions between bands has a local peak of 6.6 at 2.3 eV. It is already over 1 at 0.3 eV, the lowest energy that is looked at, so no onset is given. But it falls under 1 higher up. Counting only energies below 5 eV, it stays there longest from 1.27 eV, and that stretch ends at 1.69 eV.", "The absorption of a small sphere of it in water has no strong, clear peak between 0.5 and 5 eV, but rises to 97 μm² per μm³ by 5 eV. The sphere's plasmon needs ε₁ near −3.5 and a small ε₂.", "The remaining notes are on the crystal's structure and ground state.", "Another structure of this formula, one from OQMD in space group P4/nmm, lies 34 meV per atom below the crystal."]}, "run_times": {"this_property": ["r²SCAN single point with independent-particle optics (8 atoms, 576 k-points, 288-point k-mesh for the optics, 113 bands, k·p interpolation between the k-points): 1.8 min on 4 vCPUs (AMD EPYC)."]}}